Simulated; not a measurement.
{"formula": "C16H16BLiO20", "space_group": "I-4", "property": "spin–orbit splittings at the band edges", "method": {"name": "r²SCAN with spin–orbit coupling", "program": "dft", "known_error": "In our tests on 11 semiconductors with no atom heavier than tellurium, r²SCAN's split-off energies were typically 5% under the measured ones (in Carrier and Wei, arXiv:cond-mat/0403409), while its gaps are usually too narrow, and its spin splittings have had only one test against measurement (Sakano et al., arXiv:1205.3005)."}, "notes": ["The bands, and so the gap, were made self-consistent with spin–orbit coupling, with no atom moved.", "Coordinates of k are in the reciprocal axes of the conventional cell.", "The remaining notes are on the crystal's structure and ground state.", "In a crystal of molecules, the gap in r²SCAN+rVV10 was typically 35 to 45% narrower than by G₀W₀ in our tests."], "values": {"r²SCAN_gap_without_the_coupling_eV": 4.07, "r²SCAN_gap_with_the_coupling_eV": 4.07, "valence_top_at": "zone-boundary point k = (0, 0, 1)", "conduction_bottom_at": "Γ", "valence_spin_splitting_meV": 0, "valence_spin_splitting_coefficient_α_eV_Å": "under 0.05", "conduction_spin_splitting_meV": 0}, "structure": {"cell": {"a": 10.052, "c": 10.541}, "sites": [["Li", "2a", 0, 0, 0], ["H", "8g", 0.0468, 0.1779, 0.2974], ["H", "8g", 0.0798, 0.8376, 0.6126], ["H", "8g", 0.0755, 0.6945, 0.7929], ["H", "8g", 0.19, 0.8002, 0.8757], ["B", "2c", 0, 0.5, 0.25], ["C", "8g", 0.0552, 0.5526, 0.4541], ["C", "8g", 0.1498, 0.166, 0.326], ["C", "8g", 0.168, 0.8003, 0.1484], ["C", "8g", 0.1662, 0.753, 0.7858], ["O", "8g", 0.0839, 0.5808, 0.3343], ["O", "8g", 0.0767, 0.8602, 0.0996], ["O", "8g", 0.1059, 0.6003, 0.5466], ["O", "8g", 0.1623, 0.226, 0.7447], ["O", "8g", 0.1875, 0.2828, 0.3982]], "relaxed_in": "r²SCAN+rVV10", "starting_structure": "a measured one from the Crystallography Open Database"}, "ground_state": {"method": "r²SCAN+rVV10", "program": "dft", "energy_above_hull_meV_per_atom": 187, "magnetic_order": "none"}, "notes_on_the_results": {"notes": ["Without the coupling, neither edge is a threefold level that lies clear of the other bands, so no split-off energy is given.", "Spins at the valence edge: the band's two branches lie within 1 meV of each other. Near the zone-boundary point k = (0, 0, 1) they have no splitting that is linear in k, or one with a coefficient under 0.05 eV Å.", "Spins at the conduction edge: the band's two branches lie within 1 meV of each other. At Γ the level is fourfold, or nearly, so no one linear coefficient describes it.", "The remaining notes are on the crystal's structure and ground state.", "Its volume ends 6% smaller than in the measured structure from which it began. The calculation leaves out thermal and zero-point expansion."]}, "run_times": {"this_property": ["r²SCAN single point (54 atoms, 3×3×3 k-mesh): 18 s on 4 vCPUs (AMD EPYC).", "r²SCAN single point (54 atoms, 72 k-points): 17 s on 16 vCPUs (AMD EPYC).", "r²SCAN single point with band energies, 2 runs (54 atoms, 3×3×3 k-mesh): 14 s (bands at 11 k-points) and 16 s (bands at 27 k-points) on 16 vCPUs (AMD EPYC).", "r²SCAN+SOC single point with band energies (54 atoms, 3×3×3 k-mesh, with a search for the band edges over many further k-points): 88 s on 16 vCPUs (AMD EPYC).", "Together these used 37 vCPU-minutes."]}}